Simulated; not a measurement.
{"formula": "HfCu2Au", "space_group": "Pmmn", "property": "Bader charges", "method": {"name": "r²SCAN, with Bader's analysis of the density", "program": "our DFT code", "known_error": "In our tests on over 100 crystals, our DFT code's and VASP's mean charges of an element differed by 0.01 e in the median, and by about 0.3 e at most, in perchlorates, where our DFT code's match a calculation with all the electrons."}, "notes": ["A Bader charge is not an oxidation state: in a salt it's usually smaller, and in an alloy it also counts how the atoms share the space.", "Our own script averages the atoms' charges, and gives any maximum of the density on a bond between two like atoms of a non-metal or metalloid to those atoms.", "Electrons between the atoms, as in an electride, count as an atom's unless the density has a maximum there.", "The values leave out spin–orbit coupling."], "values": {"mean_charges_e": {"Hf": 1.76, "Cu": -0.29, "Au": -1.18}, "mean_basin_volumes_Å3": {"Hf": 13.0, "Cu": 13.5, "Au": 20.8}}, "structure": {"origin_choice": 2, "cell": {"a": 4.535, "b": 5.812, "c": 4.605}, "sites": [["Hf", "2a", 0.25, 0.25, 0.1678], ["Cu", "4e", 0.25, 0.5047, 0.6646], ["Au", "2b", 0.25, 0.75, 0.1834]], "relaxed_in": "r²SCAN", "starting_structure": "a calculated one from the Alexandria database"}, "ground_state": {"method": "r²SCAN", "program": "our DFT code", "energy_above_hull_meV_per_atom": 66, "magnetic_order": "none"}, "run_times": {"this_property": ["Our DFT code, r²SCAN single point with Bader charges (8 atoms, 756 k-points): 33 s on 4 vCPUs (AMD EPYC)."]}}